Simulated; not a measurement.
{"formula": "BaPt5", "space_group": "P6/mmm", "property": "orbital make-up of the electronic states", "method": {"name": "r²SCAN, with Löwdin's projections of the states", "program": "our DFT code", "known_error": "In our tests on 61 crystals, our DFT code and VASP agreed within 0.05 eV on a centre and 1 point on a share nine times in ten, but another choice of orbitals often changes a share by 10 to 60% of itself, and typically moves a centre by 0.1 eV, or by 0.3 for an early metal's d and 0.7 for a metal's p."}, "notes": ["Our DFT code projects the states on free atoms' orbitals, made orthogonal by Löwdin's method, and our own script averages over energy, so counts and shares are approximate.", "A shell's centre is the mean energy of the middle 80% of its filled states, over all its element's atoms, and its marks are the means around their 10% and 90% points. Its count includes its share of the bonds, so a formally empty shell has one too.", "Energies are from the Fermi level, and states are counted down to −12 eV, or −17 for Ba 5p. A shell may have gaps between its marks, so its centre is a mean and needn't be a level. Weight in a distant band can pull a mark far out, and the centre too.", "Densities of states are of both spins, and are converged to about 5%, except beside narrow peaks and in dips. Those at the Fermi level are averaged over about 0.1 eV, so beside a steep edge they take in its tail.", "The rest of the states lies in shells that aren't named, such as most elements' outer s, or in no orbital, as between the atoms. Most metals' empty p shells aren't projected on, so their neighbours' counts and shares take in part of that weight.", "The empty d shell of Ba is projected on for the shares, and not for the counts.", "The d shell of Ba is wide enough to take in part of the neighbours' states, so its weight at the Fermi level can be too high.", "These states are calculated without spin–orbit coupling, which would split Ba 5p and Pt 5d."], "structure": {"cell": {"a": 5.572, "c": 4.323}, "sites": [["Ba", "1a", 0, 0, 0], ["Pt", "2c", "1/3", "2/3", 0], ["Pt", "3g", 0.5, 0, 0.5]], "relaxed_in": "r²SCAN", "starting_structure": "a calculated one from the Materials Project"}, "values": {"filled_shells": {"Ba 5p": {"electrons_per_atom": 6.0, "centre_eV": -12.53, "lower_mark_eV": -12.7, "upper_mark_eV": -10.7}, "Pt 5d": {"electrons_per_atom": 9.0, "centre_eV": -2.98, "lower_mark_eV": -5.3, "upper_mark_eV": -0.9}}, "states_at_the_fermi_level_per_eV_per_atom": 0.5, "mean_states_per_eV_per_atom_in_ranges_from_the_fermi_level": {"−1.5 to 0 eV": 1.25, "−0.3 to 0 eV": 0.6, "0 to 0.3 eV": 0.66, "0 to 1.5 eV": 0.43}, "shares_at_the_fermi_level_percent": {"Pt 5d": 85, "Ba 5d": 3, "the rest": 13}, "states_at_the_fermi_level_per_eV_per_atom_of_its_element": {"Ba 5d": 0.081, "Pt 5d": 0.51}}, "ground_state": {"method": "r²SCAN", "program": "our DFT code", "energy_above_hull_meV_per_atom": 0, "magnetic_order": "none"}, "notes_on_the_results": {"notes": ["Within 1.5 eV of the Fermi level the density of states, per eV and atom and averaged over about 0.1 eV, is highest (2.15) at the lower end of that range. Within 1.5 eV of the Fermi level it is lowest (0.19) at +1.30 eV."]}, "run_times": {"this_property": ["Our DFT code, r²SCAN single point with density of states, 2 runs (6 atoms, 8×8×8 k-mesh, 2,940-point k-mesh for the density of states): 19 to 35 s each on 4 vCPUs.", "Of these, the runs added for the analysis of the shells used 76 vCPU-seconds.", "Of these, the runs added for the analysis of the Fermi level used 2.3 vCPU-minutes."]}}